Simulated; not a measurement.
{"step": "Ir(CH2CHCH2)(CH2CHCH)* → Ir(CH2CHCH2)* + CH2CHCH*", "face": "IrSi(011)", "about": "Part of a network of reactions for the thermal atomic layer deposition of IrSi on itself. The slab was cut from the crystal at rev-vdW-DF2's lattice (a = 5.556, b = 3.295, c = 6.265 Å), and is 7.4 Å thick, with its lowest 50% of atoms held and Si outermost. In rev-vdW-DF2 it had the lowest surface energy, by only 1 to 3%, of 38 endings of 9 low-index faces that aren't polar, each in its smallest cell, at chemical potentials midway between those of the film's equilibria with its two neighbouring solids. In rev-vdW-DF2's tests of this slab with Cl, CO and an adatom, a finer k-mesh than the energies' moved an energy of adsorption by up to 0.03 eV (1.6%), and more held layers by 0.07 eV (4.1%), where the percentages are of those energies' mean size.", "method": "Plane-wave PAW DFT in our DFT code. rev-vdW-DF2 made the structures and vibrations, from starts that learned potentials proposed, and r²SCAN+rVV10, optB88-vdW and RPBE are single points on those structures. optB88-vdW is close kin to rev-vdW-DF2, so their agreement shows little, and RPBE has no dispersion, so it binds large fragments too weakly. A star marks what is adsorbed. Each fragment is alone in its cell on a clean face, where a film that grows is crowded and rough. Energies are electronic, with no zero-point energy unless they say so. The slab is Ir48Si48, with its lowest 48 atoms held, in a cell of 1.57 nm² by 25 Å, with a dipole correction. Its k-mesh is 2×2 shifted for structures and 2×2 shifted for energies, which are extrapolated from a Gaussian smearing of 0.2 eV. Each energy had a search for lower electronic states. rev-vdW-DF2's also tested for a magnet, and the other methods have spin only where it found one. Wavenumbers are with the slab held still, so by the reduced mass the stretch of a bond to one of its atoms is too low, by up to about half where that atom is much the lighter. Reactants and products are each at their lowest found, and apart, from runs that aren't among those timed here. Atoms count as bonded within 1.22 times the sum of their covalent radii plus 0.1 Å, and hollows of different stacking aren't told apart.", "search": "The learned potential PET-MAD began 32 scans, and refined the lowest, which it also tried at 24 other places. Another learned potential climbed from 32 copies of the lowest tops. DFT tried 3 of the lowest paths, and a lower one may exist. Moves between sites and conformers are taken to be faster than the step. One calculator jumped between all these structures, which is the likely cause of any warning on its trajectory's energy.", "known_errors": ["Against 15 barriers of small molecules on Ru, Rh, Ir and NiAl, derived from measurements (three are those of functionals that match molecular beams, one of them RPBE), the mean absolute error was 0.41 eV (46% of the mean size) in rev-vdW-DF2, 0.50 (55%) in r²SCAN+rVV10, 0.35 (39%) in optB88-vdW and 0.16 (18%) in RPBE. On average rev-vdW-DF2 put the 7 from the gas 0.56 eV (77%) too low, the 5 splittings on the surface 0.29 eV (31%) too low and the 3 recombinations 0.28 eV (22%) too high. In rev-vdW-DF2, 29 differences between them of over 0.2 eV (0.87 on average) were 58% off, and 86% had the right sign. So rev-vdW-DF2 missed our pass mark (0.2 eV and 25%, with differences under 50% off and 85% right in sign). RPBE met it. Trends between faces are barely tested. No measured case had a halogen, a precursor or a large ligand, or was on Mo or a silicide.", "In all 26 whole reactions that were checked against tabulated enthalpies (of metal halides, carbonyls and RuO₄), all four methods put the way from the gaseous precursor to the film too far uphill, by a mean 1.6 to 1.9 eV a molecule (47% to 57% of the mean size). Their spread doesn't show this error, and how it's shared among the steps is unknown.", "A random 162 steps were searched again on PET-MAD alone, about three times as hard and from another seed. In rev-vdW-DF2 its top was over 0.1 eV lower (about 14% of a typical barrier) in 24, and that much higher in 11. Only 10 of the lower ones were converged saddles that lead to the products, and those were at most 0.5 eV lower.", "As a test of the program alone, VASP made r²SCAN+rVV10 single points on the same structures for 1099 steps of smaller fragments without spin. Its barriers differed from our DFT code's by a mean 0.004 eV (0.6% of their mean size), and by at most 0.03."], "outcome": "The top is a saddle that was converged on DFT's forces, with a negative curvature along its mode. DFT relaxations from its two sides gave the structures before and after it. Those could stop at 0.05 eV/Å, so either may be a shelf and no true minimum.", "reaction_energy_eV": {"rev-vdW-DF2": -0.38, "r²SCAN+rVV10": -0.4, "optB88-vdW": -0.46, "RPBE": -0.58, "range": "0.20 eV, 44% of their mean size (0.08 eV without RPBE)", "signs": "agree"}, "in_rev-vdW-DF2": {"apart": {"Ir(CH2CHCH2)(CH2CHCH)*": "Ir to 3 Ir and 2 Si; C to 1 Ir and 1 Si; C to 1 Si", "Ir(CH2CHCH2)*": "Ir to 4 Ir and 2 Si", "CH2CHCH*": "C to 1 Ir and 1 Si; C to 1 Ir; C to 1 Si"}, "along_the_path": {"before": {"eV_against_the_top_on_the_structures_mesh": -0.29, "parting_Ir1–C10_Å": 2.17, "bonded": "Ir to 3 Ir and 2 Si; C to 1 Ir; C to 1 Si"}, "top": {"eV_against_the_top_on_the_structures_mesh": 0.0, "parting_Ir1–C10_Å": 2.62, "bonded": "Ir to 4 Ir and 2 Si; C to 1 Ir and 1 Si; C to 1 Si"}, "after": {"eV_against_the_top_on_the_structures_mesh": -0.12, "parting_Ir1–C10_Å": 3.18, "bonded": "Ir to 4 Ir and 2 Si; C to 1 Ir and 1 Si; C to 1 Si"}}, "at_the_top": {"bonds_to_the_slab_Å": {"Ir1–Si(s)": [2.32, 2.64], "Ir1–Ir(s)": [2.81, 2.81, 2.9, 3.03], "C10–Ir(s)": [2.08], "C10–Si(s)": [2.41], "C14–Si(s)": [1.91]}, "own_bonds_Å": {"Ir1–C2": 2.17, "Ir1–C5": 2.15, "C2–C5": 1.43, "Ir1–C7": 2.19, "C5–C7": 1.43, "C10–C12": 1.38, "C12–C14": 1.49}, "bader_charge_e": -1.09, "bader_charges_e": {"Ir1": -0.2, "C2": -0.1, "C5": -0.07, "C7": -0.11, "C10": -0.31, "C12": -0.03, "C14": -0.62}, "work_function_eV": {"clean": 4.95, "with_it": 4.28}, "d_band_centre_of_the_bonded_atoms_when_clean_eV": -2.11, "largest_move_of_a_slab_atom_Å": 0.25, "wavenumbers_cm-1": "74i 62 85 105 119 130 155 166 187 218 350 374 391 422 536 554 604 699 728 757 780 903 909 921 927 936 957 996 1064 1085 1170 1193 1196 1271 1343 1375 1445 1448 1457 2902 2933 2979 3014 3024 3027 3050 3108 3111", "structure_Å": "Ir1 0.00 0.00 1.01; C2 -1.09 -1.00 2.61; H3 -1.66 -1.89 2.35; H4 -1.65 -0.22 3.14; C5 0.32 -1.13 2.81; H6 0.81 -2.10 2.68; C7 1.08 0.07 2.92; H8 2.17 0.01 2.92; H9 0.67 0.92 3.47; C10 -0.31 2.58 1.34; H11 0.71 2.81 1.66; C12 -1.30 2.62 2.31; H13 -0.99 2.84 3.34; C14 -2.75 2.37 2.06; H15 -3.36 3.22 2.42; H16 -3.09 1.49 2.65; Si(s) -0.06 0.00 -1.62; Ir(s) 1.99 1.18 -0.93; Ir(s) -2.34 -0.24 -0.68; Ir(s) -0.36 -2.21 -0.70; Ir(s) -0.70 2.15 -0.65; Si(s) 1.82 -1.05 0.04; Si(s) -0.53 4.56 -0.03; Si(s) -3.01 2.03 0.20"}}, "run_times": ["a search for a fragment's poses with the learned potential PET-MAD (112 atoms): 874 s on 16 vCPUs (AMD EPYC).", "a search for a step's saddles with the learned potential PET-MAD (112 atoms): 3,088 s on 16 vCPUs (Intel Xeon).", "rev-vdW-DF2 search for a saddle and its ends in our DFT code, with the learned potential PET-MAD choosing the steps, 2 runs (112 atoms): 620 to 2,961 s each on 16 vCPUs (AMD EPYC).", "rev-vdW-DF2 relaxation of a slab in our DFT code (96 atoms): 55 s on 16 vCPUs (AMD EPYC).", "rev-vdW-DF2 single point on a slab in our DFT code, with a search for lower electronic states, 3 runs (96 to 112 atoms): 29 to 360 s each on 16 vCPUs (AMD EPYC).", "r²SCAN+rVV10 single point on a slab in our DFT code, with a search for lower electronic states, 2 runs (96 to 112 atoms): 116 to 156 s each on 16 vCPUs (AMD EPYC).", "optB88-vdW single point on a slab in our DFT code, with a search for lower electronic states, 2 runs (96 to 112 atoms): 31 to 53 s each on 16 vCPUs (AMD EPYC).", "RPBE single point on a slab in our DFT code, with a search for lower electronic states, 2 runs (96 to 112 atoms): 21 to 32 s each on 16 vCPUs (AMD EPYC).", "searches for saddles and their ends with a learned potential, and not DFT (112 atoms): 32 s on one shared H100.", "rev-vdW-DF2 force constants of an adsorbate by finite differences in our DFT code, 3 runs (112 atoms): 710 to 785 s each on 16 vCPUs (AMD EPYC)."]}